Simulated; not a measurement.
{"formula": "K2PbP4O12", "space_group": "I-4", "property": "Pockels effect", "method": {"name": "r²SCAN perturbation theory for χ⁽²⁾, the Raman tensors, the Born charges and the vibrations at Γ, in a clamped cell at 0 K and at low optical frequency", "program": "The DFT code, with our own scripts for combining those by Veithen, Gonze and Ghosez's formula", "known_error": "In our tests on ten bulk crystals with gaps over 1.5 eV in r²SCAN, a main entry was typically 16% from the measured one and 0.6 to 1.3 times it, but three or four times off against films of AlN and GaN, and other entries were rougher."}, "notes": ["r is in Voigt's notation, with x, y and z along a, b and c. Symmetry gives the entries that aren't listed, and all change sign in the inverted crystal.", "Each largest value is over all polarisations of the light and directions of the field. The field's sense, which isn't given, is the one that makes r positive, and its parts' signs follow that.", "A field E changes the refractive index n by −n³rE/2.", "The values leave out spin–orbit coupling.", "The remaining notes are on the crystal's structure and ground state.", "The gap in r²SCAN is typically 20 to 30% too narrow, by our tests.", "With spin–orbit coupling a gap in r²SCAN is usually too narrow, so it needn't be nearer the real one than the gap without."], "caution": "The crystal's structure or ground state is in some doubt; see the notes after the results.", "values": {"largest_r_pm_per_V": 4.36, "largest_n3r_pm_per_V": 18.3, "largest_n3r_over_the_permittivity_along_the_field_pm_per_V": 1.65, "of_the_largest_r": {"light_polarised": "at θ = 90° from z and φ = 20° from x", "field": "along c", "electrons_part_pm_per_V": 0.1, "ions_part_pm_per_V": 4.26, "clamped_permittivity_along_the_field": 11.1, "vibrations_that_give_most": [{"frequency_cm-1": 109, "part_pm_per_V": 2.33, "kinetic_energy": "51% on K and 43% on O"}, {"frequency_cm-1": 67, "part_pm_per_V": 1.94, "kinetic_energy": "63% on Pb, 17% on K and 14% on O"}]}, "r_pm_per_V": {"r13": 3.34, "r63": 2.81, "r41": 1.58, "r51": 1.35}, "electrons_parts_pm_per_V": {"r13": 0.03, "r63": 0.13, "r41": 0.13, "r51": 0.03}, "ions_parts_pm_per_V": {"r13": 3.31, "r63": 2.68, "r41": 1.45, "r51": 1.32}, "refractive_indices_for_light_polarised": {"across c": 1.613, "along c": 1.619}}, "structure": {"cell": {"a": 7.423, "c": 10.276}, "sites": [["K", "4e", 0, 0, 0.1729], ["Pb", "2c", 0, 0.5, 0.25], ["P", "8g", 0.1577, 0.2214, 0.5351], ["O", "8g", 0.0557, 0.8019, 0.562], ["O", "8g", 0.1105, 0.6959, 0.0381], ["O", "8g", 0.1919, 0.7578, 0.3348]], "relaxed_in": "r²SCAN", "starting_structure": "a calculated one from the Materials Cloud three-dimensional crystals database, as copied in the data set Massive Atomic Diversity"}, "ground_state": {"method": "r²SCAN", "program": "dft", "energy_above_hull_meV_per_atom": 0, "magnetic_order": "none"}, "notes_on_the_results": {"notes": ["The electrons' response keeps r²SCAN's own gap, which is about 6.0 eV on its k-mesh, though a mesh can miss the band edges. The cell is clamped, as above its acoustic resonances, so the part that a piezoelectric strain adds is left out.", "The product n³r is largest for about the same light and field as r.", "The ratio of n³r to the clamped permittivity along the field is largest for about the same light and field as r.", "The remaining notes are on the crystal's structure and ground state.", "Learned potentials relaxed some other structures of this formula and put them higher, and DFT didn't calculate them, so one may still be lower."]}, "run_times": {"this_property": ["r²SCAN DFPT Raman tensors and χ⁽²⁾ with their ground state (19 atoms, 3×3×3 k-mesh, further k-points of its own for the field's response): 28 s on 16 vCPUs (Intel Xeon).", "r²SCAN DFPT Γ-point phonons, permittivity and Born charges with their ground state (19 atoms, 3×3×3 k-mesh, further k-points of its own for the field's response): 52 s on 16 vCPUs (AMD EPYC).", "Together these used 21 vCPU-minutes."]}}